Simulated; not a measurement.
{"formula": "CaNiF6", "space_group": "R-3", "property": "band gap", "method": {"name": "HSE06, without phonons or spin–orbit coupling, but for the values that name the coupling", "program": "dft", "known_error": "In our tests on eight compounds of Cr, Fe, Co or Ni without moments, HSE06's gap was always wider than the measured one, by 0.5 to 2.3 eV, about as much as it lay above plain r²SCAN's."}, "notes": ["If this gap lies between the filled and the empty d levels of Ni, HSE06 may overstate it, since in pyrite it sets such levels over 1 eV farther apart than GW does (Zhang and Jiang, 2021, Front. Chem. 9, 747972).", "Coordinates of k are in the reciprocal axes of the conventional cell."], "structure": {"cell": {"a": 5.032, "c": 13.985}, "sites": [["Ca", "3a", 0, 0, 0], ["Ni", "3b", 0, 0, 0.5], ["F", "18f", 0.0192, 0.2958, 0.4263]], "relaxed_in": "r²SCAN+U (U = 2.4 eV on Ni)", "starting_structure": "a calculated one from the Materials Project"}, "values": {"band_gap_eV": 4.41, "gap_type": "indirect", "valence_top_at": "zone-boundary point k = (0.5, 0, 0.5)", "conduction_bottom_at": "zone-boundary point k = (0, 0.5, 1)", "least_direct_gap_eV": 4.46, "least_direct_gap_at": "zone-boundary point k = (0, 0.5, 1)", "band_gap_with_spin_orbit_eV": 4.4}, "ground_state": {"method": "r²SCAN+U", "program": "dft", "energy_above_hull_meV_per_atom": 0, "band_gap_eV": 2.71, "magnetic_order": "none"}, "notes_on_the_results": {"notes": ["The gap with spin–orbit coupling is HSE06's, less the 0.01 eV that the coupling takes from the gap in r²SCAN on this structure."]}, "run_times": {"this_property": ["HSE06 single point with band energies (8 atoms, 98 k-points, bands at 2 k-points): 15 s on 16 vCPUs (AMD EPYC).", "r²SCAN single point, 2 runs (8 atoms): 5 s (98 k-points) and 10 s (432 k-points) on 4 vCPUs (AMD EPYC).", "r²SCAN single point with band energies, 2 runs (8 atoms, 98 k-points): 6 s (bands at 29 k-points) and 11 s (bands at 91 k-points) on 4 vCPUs (AMD EPYC).", "r²SCAN+SOC single point with band energies (8 atoms, 98 k-points, with a search for the band edges over many further k-points): 9 s on 16 vCPUs (AMD EPYC).", "Together these used 8.5 vCPU-minutes.", "Of these, the runs added for a hybrid functional (methods run: HSE06) used 4.0 vCPU-minutes.", "Of these, the runs added for a study of the band edges with spin–orbit coupling (methods run: r²SCAN, r²SCAN+SOC) used 4.5 vCPU-minutes.", "A calculation may also rest on runs that weren't added for it."]}}